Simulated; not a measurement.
{"title": "Co-reactant's ligand exchange, on β-Si₃N₄(0001) with 6.0 NH₂ and 6.0 NH per nm²: first WF₆ binds at N–H and loses F as HF; and in this step NH₃ replaces the grafted group's F with NH₂, releasing HF, helped by one NH₃ from the gas, which leaves bound to the hydrogen halide", "sort": "co-reactant's ligand exchange", "process": "Steps of this sort occur in a co-reactant's half-cycle of atomic layer deposition. These molecules and this surface are one of many combinations that were calculated for comparison, and need not be a working process.", "equation": "N–WF₅* + NH₃ + NH₃ → N–WF₄(NH₂)* + NH₃·HF", "notation": "A star marks what is bound to the surface. The atoms before a grafted atom count the surface's hydrogens that its ligands have taken, and it may be bonded to more. Energies from the gas include the helping molecule's own adsorption.", "surface": "β-Si₃N₄(0001) with 6.0 NH₂ and 6.0 NH per nm², carrying the product of N–H* + WF₆ → N–WF₅* + HF. Its W atom is bonded to one N of the face's own. Beyond those equations, a proton has moved between the face's own groups, making an NH₂ bonded to two Si", "molecules": ["WF₆, tungsten hexafluoride", "NH₃, ammonia"], "series": [{"series": "on β-Si₃N₄(0001) with 6.0 NH₂ and 6.0 NH per nm²: first MF₆ binds at N–H and loses F as HF; and in this step NH₃ replaces the grafted group's F with NH₂, releasing HF, helped by one NH₃ from the gas, which leaves bound to the hydrogen halide", "what_changes": "the central atom M", "here": "W"}, {"series": "on β-Si₃N₄(0001) with 6.0 NH₂ and 6.0 NH per nm²: first WF₆ binds at N–H and loses F as HF; and in this step NH₃ replaces the grafted group's F with NH₂, releasing HF, with or without a helper, whose own adsorption counts in energies from the gas", "what_changes": "the helping molecule", "here": "one NH₃ from the gas, which leaves bound to the hydrogen halide"}], "method": {"slab": "The slab was cut from the bulk crystal, with five atomic planes. Its lowest layers are held at the bulk's places, and their cut bonds are capped with H. Its top was annealed with the learned potential PET-MAD-S 1.6, and r²SCAN+rVV10 then chose among several forms. The cell has r²SCAN+rVV10's own lattice constants. The crystal's own narrow channels run straight through the slab, to its held back. For this record DFT relaxed all but the 60 held atoms of the slab's 164 (WSi₄₅N₆₉H₄₄F₅), in a periodic cell of 13.16 by 13.16 Å at 120° (1.50 nm²) that is 27.5 Å high. Any DFT that went into making the slab beforehand, as for its lattice constants, was done in our DFT code, another plane-wave PAW code.", "dft": "Plane-wave PAW DFT in VASP 6.6.1, with a cutoff of 500 eV, the Γ point alone, Gaussian smearing of 0.01 eV and a dipole correction. Each gas is one molecule in a box, at the same cutoff. The PAW datasets are VASP's F_GW_new, H_GW, N_GW_new, Si and W_sv_GW, whose projectors are applied in real space on slabs. Structures were converged on r²SCAN+rVV10's own forces, to 0.03 eV/Å unless a doubt says otherwise, by our optimiser, in which a learned potential only chooses the next point. Each energy is then a single point from a fresh start, with its total moment held at a whole number. Where a closed shell on a slab had orbitals that polarise easily, or a narrow gap, a start with opposed moments was tried too, and a triplet if that won, if the gap was narrow or, in r²SCAN+rVV10, if one atom had filled and empty levels close together. A molecule with a small gap was tried at other total moments. Other methods began from r²SCAN+rVV10's moments, and on a slab kept an open shell's total. The lowest state is given, and that search can miss a lower one. The values in HSE06-D3(BJ), rev-vdW-DF2 and RPBE are such single points on r²SCAN+rVV10's structures, and not those methods' own minima or saddles. RPBE has no dispersion term, so can put a state that dispersion binds, as it does a large adsorbed molecule, far too high. Short launches in RPBE start each run, seed its spins, and print the charges of r²SCAN+rVV10's orbitals, which they then hold still. Their energies and forces, of which VASP can warn, aren't used.", "search": "Paths were searched with the potential PET-MAD (PET-MAD-S 1.6, learned from r²SCAN without spin), with D3(BJ) added. From 4 choices of reacting atoms it relaxed 224 poses with the bonds half made, tried to climb from 35 of them to saddles, and drove the bonds from 20 other starts, and found 15 paths, repeats included. A second learned potential made 184 further searches for saddles and relaxed 200 poses of the adsorbed gas. The path that is given began as the second potential's proposal. 10 of the lowest paths were then tried in DFT. The record gives one that runs downhill from the gas if there is one, and otherwise the lowest, preferring those without side reactions. Each saddle has a negative curvature in DFT, and was followed down on both sides. A lower path, or another reaction altogether, may exist. Any barrier between the gas and the path's start wasn't searched for in DFT.", "zero_point_terms": "They are harmonic, from the vibrations of 15 atoms at and around the reacting bonds, with all the others held. Each is for r²SCAN+rVV10's own states, and needn't suit a method whose value is between others. DFT's are from central differences of 0.03 Å, which soften the turning of an X–H, so that a free H₂'s or HF's reads up to about 200i cm⁻¹. "}, "known_errors": ["This sort of step missed our check against measurements. Against 4 measured apparent activation energies, of silanes with silica's OH and of water with Al–CH₃, with zero-point terms added, r²SCAN+rVV10 was off by 0.27 eV on average (31% of their mean size), and too low in 2. On the same structures the error was 0.26 eV (30%) in HSE06-D3(BJ), 0.28 eV (33%) in rev-vdW-DF2, 0.48 eV (56%) in RPBE. Of 5 differences over 0.3 eV between those cases, r²SCAN+rVV10 had the right sign in 3, and was off by 0.45 eV (55%) on average. One reference was measured in supercritical CO₂, and one is our slope through two measured rates. No barrier of a metal precursor, or on a nitride, was checked. As a rough test of energies, one molecule's ligand exchanges in r²SCAN+rVV10 released this share of a whole cycle's measured heat, which includes the film's condensation: 72% for Al₂O₃. These checks, and any counts of repeated searches, are from calculations in our DFT code, another code. On our DFT code's structures for 81 cases, VASP's barriers and energies differed from that code's by a mean 0.016 eV in r²SCAN+rVV10 (1.4% of their mean size), by 0.009 eV or less in HSE06-D3(BJ) and RPBE (under 1%), and by 0.031 eV in rev-vdW-DF2 (3%). In the 38 quickest of 64 cases that were repeated whole, r²SCAN+rVV10's values differed by a median 0.013 eV (1%). But three of those searches ended with another path or site, and had values up to fourfold, or 1.5 eV, apart.", "In 97 random steps of this kind, searched with one potential, a second search with twice the tries found a path more than 0.1 eV lower, or one with no barrier, in 16, where barriers averaged 0.9 eV. Three slower ones hadn't ended, and neither search can find a mechanism that wasn't among its routes.", "In our DFT code, a finer k-mesh moved barriers and reaction energies by under 0.01 eV on average (under 1%), and by 0.17 eV at most.", "Energies are electronic ones, extrapolated to no smearing, with no zero-point, thermal or entropy terms and no spin–orbit coupling. They hold for this slab and coverage, and the slab's size wasn't varied for this case."], "reacting_bonds": {"site_and_mechanism": "at the grafted W", "bonds_to_form": ["W159–N165"], "bonds_to_break": ["N165–H166", "W159–F162"], "pairs_that_the_search_drew_together": ["H166–N169", "H166–F162"]}, "outcome": "Two saddles were found on the path. The path's largest rise is from the adsorbed complex to the products apart.", "values": [{"quantity": "barrier"}, {"quantity": "saddle's energy from the gas"}, {"quantity": "reverse barrier, out of an earlier well"}, {"quantity": "largest rise"}, {"quantity": "adsorption energy", "definition": "The energy of the adsorbed complex less that of the reactants apart. It's negative where the gas binds, before it reacts. Only places near the reacting sites were searched.", "eV": {"r²SCAN+rVV10": -0.93, "HSE06-D3(BJ)": -0.86, "rev-vdW-DF2": -0.79, "RPBE": -0.07}, "agreement": "The slab's 3 methods with dispersion agree on the sign, and span 0.14 eV, or 15% of r²SCAN+rVV10's value. RPBE, without dispersion, has the same sign as r²SCAN+rVV10.", "zero_point_term_to_add_eV": {"r²SCAN+rVV10": 0.14}}, {"quantity": "reaction energy", "definition": "The energy of the products apart less that of the reactants apart. It's negative where the step releases energy. The surface after was relaxed from this path's end, and may not be in its lowest form.", "eV": {"r²SCAN+rVV10": 0.06, "HSE06-D3(BJ)": -0.05, "rev-vdW-DF2": 0.01, "RPBE": 0.32}, "agreement": "The slab's 3 methods with dispersion disagree on the sign, and span 0.11 eV. RPBE, without dispersion, has the same sign as r²SCAN+rVV10.", "zero_point_term_to_add_eV": {"r²SCAN+rVV10": 0.1}}, {"quantity": "reaction energy to the lowest product found", "definition": "The same equation's energy, to the lowest product of a separate search over sites and conformers, which a learned potential proposed and DFT relaxed. No path to that product was calculated. This case's series take this value. Its route or site, before it relaxed: at the grafted W, with NH₃ taking the proton. In it W159 is bonded to N134, F162, F163, F160, N165 and F164; N165 is bonded to H168, H167 and W159. It's the lower of the two in r²SCAN+rVV10, but in RPBE the product of the plain reaction energy lies lower.", "eV": {"r²SCAN+rVV10": 0.0, "HSE06-D3(BJ)": -0.06, "rev-vdW-DF2": 0.0, "RPBE": 0.42}, "agreement": "The slab's 3 methods with dispersion span 0.06 eV."}, {"quantity": "reaction energy before anything leaves", "definition": "The energy of the path's end less that of the reactants apart.", "eV": {"r²SCAN+rVV10": -0.35, "HSE06-D3(BJ)": -0.35, "rev-vdW-DF2": -0.29, "RPBE": 0.46}, "agreement": "The slab's 3 methods with dispersion agree on the sign, and span 0.06 eV, or 17% of r²SCAN+rVV10's value. RPBE, without dispersion, has the opposite sign to r²SCAN+rVV10.", "zero_point_term_to_add_eV": {"r²SCAN+rVV10": 0.12}}, {"quantity": "desorption energy of what leaves", "definition": "The energy of the products apart less that of the path's end. It includes the surface's relaxation afterwards, and no barrier to it was searched for.", "eV": {"r²SCAN+rVV10": 0.41, "HSE06-D3(BJ)": 0.31, "rev-vdW-DF2": 0.3, "RPBE": -0.14}, "agreement": "The slab's 3 methods with dispersion agree on the sign, and span 0.11 eV, or 27% of r²SCAN+rVV10's value. RPBE, without dispersion, has the opposite sign to r²SCAN+rVV10.", "zero_point_term_to_add_eV": {"r²SCAN+rVV10": -0.02}}], "notes": ["HSE06-D3(BJ)'s exact exchange is on VASP's coarser grid (PRECFOCK = Fast). "], "states": {"about": "All of these are r²SCAN+rVV10's, unless a key names another method. An atom's number is its place in the cell, and a bonded neighbour is any atom within about 1.3 times the sum of the covalent radii, which at a saddle can be a mere contact. Energies count from the surface before the step, with any arriving gas far away. An imaginary wavenumber is from DFT's curvature along a direction that the optimiser's model gave, so its size is roughly a lower limit. Stiff vibrations are the harmonic ones above 1300 cm⁻¹, of the atoms around the reacting bonds alone. A slab's gap and edges are those of the whole thin slab at its k-points, surface states and underside included, so they aren't the material's own. Where a molecule has no bound empty level, its LUMO is a state of its box. The dipole is the whole cell's, and is positive where its positive end is on top. Bader's charges are from VASP's smooth valence density, in basins that critic2 found, and in tests lay up to 0.23 e from those of our DFT code (about 6% of Si's, and 10% of H's). ", "in_order": [{"state": "the surface before the step", "is": "a minimum", "lengths_Å": {"W159–F162": 1.9}, "bonded_neighbours_Å": {"W159": "N134 1.79, F161 1.88, F162 1.90, F163 1.90, F164 1.90, F160 1.92", "F162": "W159 1.90"}, "bader_charges_e": {"W159": 3.2, "F162": -0.67}, "gap_eV": {"r²SCAN+rVV10": 2.45, "HSE06-D3(BJ)": 3.45}, "band_edges_from_the_vacuum_eV": {"r²SCAN+rVV10": {"highest_filled": -6.18, "lowest_empty": -3.73}, "HSE06-D3(BJ)": {"highest_filled": -6.82, "lowest_empty": -3.37}}, "dipole_e_Å": -0.86}, {"state": "the first arriving gas", "is": "a molecule of NH₃", "lengths_Å": {"N165–H166": 1.01}, "stiff_vibrations_per_cm": [1663, 1665, 3449, 3570, 3574], "bonded_neighbours_Å": {"N165": "H167 1.01, H166 1.01, H168 1.01", "H166": "N165 1.01"}, "bader_charges_e": {"N165": -1.23, "H166": 0.41}, "homo_lumo_gap_eV": {"r²SCAN+rVV10": 6.21, "HSE06-D3(BJ)": 6.75}}, {"state": "the second arriving gas", "is": "a molecule of NH₃", "stiff_vibrations_per_cm": [1663, 1665, 3449, 3570, 3574], "bonded_neighbours_Å": {"N169": "H171 1.01, H170 1.01, H172 1.01"}, "bader_charges_e": {"N169": -1.23}, "homo_lumo_gap_eV": {"r²SCAN+rVV10": 6.21, "HSE06-D3(BJ)": 6.75}}, {"state": "the adsorbed complex", "is": "a minimum off the path, the lowest that was found with the gas whole, which may lie at another site", "energy_eV": -0.93, "lengths_Å": {"N165–H166": 1.02, "H166–N169": 3.04, "N169–H147": 2.13, "H170–F160": 2.12}, "bonded_neighbours_Å": {"H147": "N141 1.02", "F160": "W159 1.98", "N165": "H167 1.02, H166 1.02, H168 1.02", "H166": "N165 1.02", "N169": "H172 1.02, H171 1.02, H170 1.02", "H170": "N169 1.02"}, "bader_charges_e": {"H147": 0.51, "F160": -0.72, "N165": -1.28, "H166": 0.42, "N169": -1.28, "H170": 0.47, "sum over the atoms from the gas": 0.05}, "gap_eV": {"r²SCAN+rVV10": 2.1, "HSE06-D3(BJ)": 3.11}, "dipole_e_Å": -0.29}, {"state": "the path's start", "is": "a minimum", "energy_eV": -0.75, "lengths_Å": {"W159–N165": 2.24, "N165–H166": 1.01, "W159–F162": 2.0, "H166–N169": 4.73, "H166–F162": 2.08}}, {"state": "saddle 1", "is": "a saddle", "energy_eV": -0.18, "lengths_Å": {"W159–N165": 2.17, "N165–H166": 1.05, "W159–F162": 2.93, "H166–N169": 4.22, "H166–F162": 1.6}, "angles_deg": {"H166–N165–W159": 98, "F162–W159–N165": 57}, "bonded_neighbours_Å": {"W159": "N134 1.77, N165 2.17, F164 1.88, F163 1.89, F161 1.90, F160 1.92", "F162": "none", "N165": "H168 1.01, H167 1.02, H166 1.05, W159 2.17", "H166": "N165 1.05", "N169": "H171 1.02, H172 1.02, H170 1.03"}, "bader_charges_e": {"W159": 3.07, "F162": -0.82, "N165": -1.38, "H166": 0.57, "N169": -1.28}, "gap_eV": {"r²SCAN+rVV10": 2.39, "HSE06-D3(BJ)": 3.38}, "dipole_e_Å": -0.4}, {"state": "intermediate 1", "is": "a minimum", "energy_eV": -0.43, "lengths_Å": {"W159–N165": 2.16, "N165–H166": 1.08, "W159–F162": 3.96, "H166–N169": 4.09, "H166–F162": 1.49}, "bonded_neighbours_Å": {"W159": "N134 1.77, N165 2.16, F164 1.87, F163 1.88, F161 1.89, F160 1.95", "F162": "none", "N165": "H168 1.02, H167 1.02, H166 1.08, W159 2.16", "H166": "N165 1.08", "N169": "H171 1.02, H172 1.02, H170 1.03"}, "bader_charges_e": {"W159": 3.08, "F162": -0.82, "N165": -1.39, "H166": 0.59, "N169": -1.3}, "gap_eV": {"r²SCAN+rVV10": 1.64, "HSE06-D3(BJ)": 2.64}, "dipole_e_Å": -0.34}, {"state": "saddle 2", "is": "a saddle", "energy_eV": -0.34, "lengths_Å": {"W159–N165": 2.06, "N165–H166": 1.36, "W159–F162": 3.68, "H166–N169": 4.03, "H166–F162": 1.08}, "angles_deg": {"H166–N165–W159": 109, "F162–W159–N165": 39}, "bonded_neighbours_Å": {"W159": "N134 1.78, N165 2.06, F164 1.88, F163 1.90, F161 1.91, F160 1.94", "F162": "H166 1.08", "N165": "H168 1.02, H167 1.02, W159 2.06", "H166": "F162 1.08", "N169": "H171 1.02, H172 1.02, H170 1.02"}, "bader_charges_e": {"W159": 3.09, "F162": -0.8, "N165": -1.35, "H166": 0.66, "N169": -1.29}, "gap_eV": {"r²SCAN+rVV10": 2.17, "HSE06-D3(BJ)": 3.15}, "dipole_e_Å": -0.49}, {"state": "the path's end", "is": "a minimum", "energy_eV": -0.35, "lengths_Å": {"W159–N165": 2.03, "N165–H166": 1.5, "W159–F162": 3.73, "H166–N169": 4.02, "H166–F162": 1.02}, "bonded_neighbours_Å": {"W159": "N134 1.79, N165 2.03, F164 1.90, F161 1.90, F163 1.91, F160 1.93", "F162": "H166 1.02", "N165": "H168 1.02, H167 1.02, W159 2.03", "H166": "F162 1.02", "N169": "H171 1.02, H172 1.02, H170 1.02"}, "bader_charges_e": {"W159": 3.09, "F162": -0.82, "N165": -1.37, "H166": 0.7, "N169": -1.29}, "gap_eV": {"r²SCAN+rVV10": 2.4, "HSE06-D3(BJ)": 3.37}, "dipole_e_Å": -0.52}, {"state": "the surface after the step", "is": "a minimum", "lengths_Å": {"W159–N165": 1.95}, "stiff_vibrations_per_cm": [1531, 3505, 3615], "bonded_neighbours_Å": {"W159": "N134 1.80, N165 1.95, F161 1.91, F164 1.91, F160 1.93, F163 1.94", "N165": "H167 1.01, H168 1.01, W159 1.95"}, "bader_charges_e": {"W159": 3.08, "N165": -1.31}, "gap_eV": {"r²SCAN+rVV10": 3.2, "HSE06-D3(BJ)": 4.15}, "band_edges_from_the_vacuum_eV": {"r²SCAN+rVV10": {"highest_filled": -5.91, "lowest_empty": -2.72}, "HSE06-D3(BJ)": {"highest_filled": -6.55, "lowest_empty": -2.4}}, "dipole_e_Å": -0.64}, {"state": "the leaving gas", "is": "a molecule of NH₄F", "lengths_Å": {"H166–N169": 1.62, "H166–F162": 0.97}, "stiff_vibrations_per_cm": [1661, 1662, 3042, 3462, 3582, 3585], "bonded_neighbours_Å": {"F162": "H166 0.97", "H166": "F162 0.97", "N169": "H172 1.01, H170 1.01, H171 1.01"}, "bader_charges_e": {"F162": -0.81, "H166": 0.73, "N169": -1.26}, "homo_lumo_gap_eV": {"r²SCAN+rVV10": 7.39, "HSE06-D3(BJ)": 7.9}}]}, "structures": {"about": "Positions in Å of the reacting groups and the atoms that hold them, with the vacuum along +z. The slab is periodic in its plane, so two bonded atoms may be printed a cell apart. The minima and saddles are r²SCAN+rVV10's.", "the path's start": "N134 1.99 8.92 14.36; W159 2.17 9.10 16.14; F160 2.03 9.21 18.07; F161 3.07 7.40 16.32; F162 0.29 9.81 16.18; F163 4.05 9.51 16.13; F164 2.28 11.04 16.14; N165 0.72 7.46 16.62; H166 -0.19 7.88 16.79; H167 0.66 6.74 15.90; H168 1.07 7.06 17.48; N169 -2.23 12.11 16.23; H170 -1.67 11.38 15.81; H171 -1.61 12.56 16.90; H172 -2.93 11.64 16.80", "saddle 1": "N134 2.07 8.95 14.38; W159 2.38 8.96 16.13; F160 1.90 9.22 17.97; F161 2.97 7.16 16.37; F162 -0.26 10.18 15.76; F163 4.26 9.15 16.16; F164 2.46 10.84 16.20; N165 0.53 7.86 16.39; H166 -0.14 8.65 16.22; H167 0.40 7.08 15.73; H168 0.47 7.53 17.34; N169 -2.22 12.32 16.25; H170 -1.60 11.52 16.08; H171 -1.67 12.96 16.81; H172 -2.95 11.99 16.88", "saddle 2": "N134 1.98 8.93 14.40; W159 2.39 8.66 16.12; F160 2.52 8.52 18.04; F161 2.43 6.75 16.02; F162 -0.73 10.62 16.13; F163 4.28 8.54 15.99; F164 2.51 10.50 16.46; N165 0.39 8.51 16.60; H166 -0.20 9.72 16.42; H167 -0.19 7.95 15.98; H168 0.26 8.19 17.56; N169 -2.27 13.18 16.48; H170 -1.78 12.28 16.46; H171 -1.58 13.88 16.74; H172 -2.93 13.14 17.25", "the path's end": "N134 1.96 8.93 14.39; W159 2.34 8.78 16.13; F160 2.47 8.81 18.06; F161 2.61 6.90 16.13; F162 -0.88 10.63 16.34; F163 4.25 8.85 16.02; F164 2.34 10.67 16.34; N165 0.39 8.49 16.61; H166 -0.31 9.81 16.52; H167 -0.22 8.00 15.97; H168 0.25 8.16 17.56; N169 -2.30 13.30 16.51; H170 -1.80 12.41 16.53; H171 -1.61 14.02 16.73; H172 -2.93 13.29 17.30"}, "run_times": ["search for the lowest product with the learned potential PET-MAD and D3(BJ), 2 runs (166 to 172 atoms): 536 to 1,120 s each on 16 vCPUs (AMD EPYC).", "first guesses at the step's saddles with the learned potential PET-MAD and D3(BJ), 2 runs (166 to 172 atoms): 795 to 801 s each on 16 vCPUs (AMD EPYC).", "relaxations with a learned potential, and not DFT, 3 runs (164 to 172 atoms): 45 to 56 s each on one shared H100.", "checks of the proposed structures with the learned potential PET-MAD and D3(BJ), 3 runs (166 to 172 atoms): 65 to 1,875 s each on 8 vCPUs (AMD EPYC).", "r²SCAN+rVV10 relaxation in VASP, with the learned potential PET-MAD choosing the steps (159 atoms): 1,488 s on 16 vCPUs (AMD EPYC).", "r²SCAN+rVV10 single point in VASP, after a rough start in RPBE, 21 runs (159 to 172 atoms): 431 to 1,374 s each on 32 vCPUs (AMD EPYC, Intel Xeon).", "r²SCAN+rVV10 relaxation of a molecule in VASP, with the learned potential PET-MAD choosing the steps, 3 runs (4 to 7 atoms): 107 to 1,359 s each on 8 vCPUs (AMD EPYC).", "r²SCAN+rVV10 single point of a molecule in VASP, after a rough start in RPBE, 3 runs (4 to 7 atoms): 119 to 162 s each on 8 vCPUs (AMD EPYC).", "r²SCAN+rVV10 relaxation in VASP, with the learned potential PET-MAD choosing the steps, 15 runs (164 to 172 atoms): 507 to 3,136 s each on 32 vCPUs (AMD EPYC, Intel Xeon).", "search for the step's paths with the learned potential PET-MAD and D3(BJ) (172 atoms): 14,544 s on 16 vCPUs (AMD EPYC).", "searches for saddles and their ends with a learned potential, and not DFT, 3 runs (172 atoms): 25 to 637 s each on one shared H100.", "turning groups about their bonds, with no energies: 3 s on 4 vCPUs (AMD EPYC).", "r²SCAN+rVV10 search for saddles and their ends in VASP, with the learned potential PET-MAD choosing the steps (172 atoms): 23,824 s on 32 vCPUs (AMD EPYC).", "rev-vdW-DF2 single point in VASP, after a rough start in RPBE, 8 runs (164 to 172 atoms): 548 to 1,131 s each on 16 vCPUs (AMD EPYC, Intel Xeon).", "RPBE single point in VASP, after a rough start in RPBE, 8 runs (164 to 172 atoms): 270 to 841 s each on 16 vCPUs (AMD EPYC, Intel Xeon).", "HSE06-D3(BJ) single point in VASP, after a rough start in RPBE, 8 runs (164 to 172 atoms): 573 to 6,695 s each on 32 vCPUs (AMD EPYC, Intel Xeon).", "rev-vdW-DF2 single point of a molecule in VASP, after a rough start in RPBE, 2 runs (4 to 6 atoms): 29 to 33 s each on 8 vCPUs (AMD EPYC, Intel Xeon).", "RPBE single point of a molecule in VASP, after a rough start in RPBE, 2 runs (4 to 6 atoms): 15 to 16 s each on 8 vCPUs (AMD EPYC, Intel Xeon).", "HSE06-D3(BJ) single point of a molecule in VASP, after a rough start in RPBE, 2 runs (4 to 6 atoms): 26 s each on 8 vCPUs (AMD EPYC, Intel Xeon).", "r²SCAN+rVV10 force constants by finite differences in VASP, 7 runs (164 to 172 atoms): 5,264 to 17,157 s each on 32 vCPUs (AMD EPYC, Intel Xeon).", "r²SCAN+rVV10 force constants by finite differences in VASP, 2 runs (4 to 6 atoms): 578 to 667 s each on 8 vCPUs (AMD EPYC, Intel Xeon)."]}